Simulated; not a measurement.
{"formula": "La2NiPtP2", "space_group": "P-6m2", "property": "optical response and colour of a metal", "method": {"name": "r²SCAN", "program": "dft", "known_error": "In our tests on 21 metals, its reflectance near 633 nm missed the measured one by 4 percentage points in the median, but by 19 to 28 in copper, TiN and AuAl₂, and in an earlier test by 38 in VN."}, "notes": ["The spectrum is that of independent particles, without local fields or spin–orbit coupling. The free electrons' damping isn't calculated, but taken as 0.1 eV. The transitions between bands are smeared by 0.1 eV, and their lifetimes, which would smooth peaks and dips, are left out.", "A reflectance is a flat surface's at normal incidence, and the colour is that of its mirror reflection in daylight. They and ε are means over polarisations. The film is free-standing and has that mean ε, and the sunlight is AM1.5G. The sphere is far smaller than the wavelength, and a value for a range is a mean over photon energy. The dip is the lowest clear local minimum from 390 to 750 nm, and its place is only rough.", "r²SCAN misplaces the f levels of La, so the transitions from or to them are unreliable.", "The lowest plasmon is taken as the first energy at which ε₁ rises through zero with an ε₂ under 2, or under 5 if that zero is sharp. The strongest peak of energy loss can lie far higher. Over 8 eV ε₁ often grazes zero, so the plasmon can be many eV wide, and another zero could have counted. Its energy hasn't been tested against measurement."], "values": {"unscreened_plasma_energy_of_free_electrons_eV": 2.83, "least_unscreened_plasma_energy_over_polarisations_eV": 1.67, "polarisation_of_plasmon_and_onset": "across c", "lowest_plasmon_eV": 14.24, "interband_onset_eV": null, "reflectance_percent": {"450 nm": 34, "550 nm": 43, "633 nm": 40, "650 nm": 40}, "permittivity_at_633_nm": {"ε1": 6.7, "ε2": 12}, "dip_in_reflectance": {"wavelength_nm": 440, "reflectance_percent": 33}, "interband_ε2": {"0.5 eV": 26, "0.75 eV": 12, "1 eV": 21, "1.25 eV": 23, "1.5 eV": 14, "2 eV": 12, "3 eV": 9.2, "5 eV": 7.7}, "colour_CIELAB": {"L*": 71, "a*": -5, "b*": 8, "C*": 9}, "sunlight_absorbed_by_an_opaque_piece_percent": 55, "daylight_through_a_10_nm_film_percent": 33, "width_of_hyperbolic_range_eV": 0.0, "absorption_of_a_small_sphere_in_water_um2_per_um3": {"400 to 700 nm": 15, "700 to 1350 nm": 6.4}, "mean_interband_ε2_from_800_to_2500_nm": 19}, "structure": {"cell": {"a": 4.122, "c": 8.273}, "sites": [["La", "2g", 0, 0, 0.2424], ["Ni", "1c", "1/3", "2/3", 0], ["Pt", "1f", "2/3", "1/3", 0.5], ["P", "1d", "1/3", "2/3", 0.5], ["P", "1e", "2/3", "1/3", 0]], "relaxed_in": "r²SCAN", "starting_structure": "a calculated one from the Open Quantum Materials Database"}, "ground_state": {"method": "r²SCAN", "program": "dft", "energy_above_hull_meV_per_atom": 17, "magnetic_order": "none"}, "notes_on_the_results": {"notes": ["The free electrons' plasma energy is 2.83 eV (3.3 across c and 1.7 along c). The plasmon is given for light polarised across c, where the crystal conducts best. That polarisation's ε₁ first rises through zero at 0.72 eV, but with an ε₂ of 19 that is too damped to count as a plasmon. The lowest zero that is sharp, or has little loss, is the plasmon at 14.24 eV.", "Up to 8 eV, the mean ε₂ of the transitions between bands has local peaks of 26 at 0.5 eV and 26 at 1.2 eV. For light polarised across c, the ε₂ of the transitions between bands is already over 1 at 0.3 eV, the lowest energy that is looked at, so no onset is given. A clear window, in which it stays under 1 just above the plasmon, is looked for only where the plasmon lies under 5 eV.", "Between 0.5 and 5 eV, a small sphere of it in water absorbs with its most prominent peak at 2.59 eV, where its cross-section for each volume is 20 μm² per μm³ and ε is −0.34 + 7.6i for the polarisation that absorbs most. By 5 eV that cross-section has risen further, to 45. The sphere's plasmon needs ε₁ near −3.5 and a small ε₂.", "From 5.95 eV to 6.37 eV, ε₁ is negative for one polarisation and positive for another, and that is the widest of several such stretches. But to count as hyperbolic it has to be larger in size than ε₂ in both, and no such range is 0.05 eV wide. Within that stretch it comes nearest at 6.04 eV, where ε is −0.70 + 8.4i across c and 0.98 + 8.3i along c."]}, "run_times": {"this_property": ["r²SCAN single point with independent-particle optics (6 atoms, 726 k-points, 105 bands, k·p interpolation between the k-points): 83 s on 4 vCPUs (AMD EPYC)."]}}